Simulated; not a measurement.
{"formula": "BaMgO2", "space_group": "Cmcm", "property": "point defect", "of": {"defect": "Nd on Ba's site"}, "method": {"name": "r²SCAN supercell at one k-point, searched from several starting structures in PBEsol, relaxed in VASP, given its energies by single points in our DFT code, corrected for its size, and set against HSE06's band edges, with the 4f electrons of Nd held in the core, as many as Nd³⁺ has", "program": "VASP 6.6.1 for the supercells' structures, with our DFT code for their energies, our DFT code for the band edges and the permittivity, and pydefect 0.10.1 for the correction", "known_error": "This sort of defect wasn't checked systematically, but donors' levels deeper than 0.1 eV were 0.4 eV from measured ones on average, and anion vacancies' 0.6 eV; any level at which the 4f shell of Nd gains or loses an electron is missing, and so is any charge that needs one; formation energies were 0.5 eV off for Schottky and Frenkel pairs, nearly all in halides, and a like calculation of neutral oxygen vacancies was 0.8 eV off. All those tests but the oxygen vacancies' had VASP's energies for the supercells, and not our DFT code's. The cells weren't relaxed again in our DFT code, which would usually change the energies only slightly."}, "notes": ["Charges from +1 to −1 were calculated, in a supercell of 48 atoms whose images lie 10.0 Å apart. There, at one mean-value k-point, away from Γ, VASP relaxed ten defect structures with PBEsol, and then, with r²SCAN, the best at each charge that the defect held. A relaxation stops, often at its first step in the second functional, once it is predicted to gain under 4 meV more in the first or 8 meV in the second, and that gain is counted. One that runs out of steps may have up to 50 meV left. The size correction (after Kumagai and Oba) uses a static permittivity of 13 to 21 by axis.", "The remaining notes are on the crystal's structure and ground state.", "The gap in r²SCAN is typically 20 to 30% too narrow, by our tests."], "caution": "Some of these results are doubtful; see the notes after them.", "structure": {"cell": {"a": 3.484, "b": 12.075, "c": 5.985}, "sites": [["Ba", "4c", 0, 0.3717, 0.25], ["Mg", "4c", 0, 0.1039, 0.25], ["O", "4a", 0, 0, 0], ["O", "4c", 0, 0.6887, 0.25]], "relaxed_in": "r²SCAN", "starting_structure": "a calculated one from the Open Quantum Materials Database"}, "values": {"host_band_gap_eV": 4.68, "stable_charges": [1, 0], "further_charges_may_be_stable": true, "transition_levels": [{"charges": "+1/0", "above_valence_band_eV": 4.19, "below_conduction_band_eV": 0.49}], "formation_energy_with_fermi_level_at_valence_band_top_eV": {"+1": -2.86, "0": 1.33}, "formation_energy_with_fermi_level_in_mid_gap_eV": -0.51, "growth_for_these_energies": {"favours_the_defect": "most", "chemical_potentials_from_elements_at_0_K_eV": {"Nd": -0.93, "Ba": -0.06}, "in_equilibrium_with": ["the phases into which the crystal would decompose, in its place", "solid BaO from the Materials Project", "solid Ba₂O from our own calculations", "solid BaNd₂O₄ from the Materials Project"]}, "unpaired_electrons_outside_4f_shells": {"+1": 0, "0": 1}}, "ground_state": {"method": "r²SCAN", "program": "our DFT code", "energy_above_hull_meV_per_atom": 72, "magnetic_order": "none"}, "notes_on_the_results": {"notes": ["Aligned by the mean electrostatic potential, HSE06's valence-band top lies 0.77 eV below r²SCAN's, and its conduction-band bottom 0.25 eV above r²SCAN's, whose gap is 3.66 eV with the supercell's settings. Unless it is said below, a deep level stays put while those edges move, so its depth changes by that edge's shift.", "The formation energies and levels are from single points in our DFT code with r²SCAN, at the same k-point, on the structures that VASP relaxed: the perfect cell's and the defect's at a charge of +1, and also as the trapped electron distorts it. The elements' energies are our DFT code's too, as the chemical potentials are. The structures, the spins, the orbitals that decide which states count and the relaxation that follows a capture are VASP's. So are r²SCAN's own gap and band edges above. Our DFT code holds the 4f electrons of Nd in the core too, with an f projector that was set by agreement with VASP.", "At the level (+1/0) the electron is localised on a single Nd (one with 8 O neighbours), though it is at the point of spreading. Its energy is taken from the orbital that it fills, in the distorted cell with that orbital empty, since r²SCAN would spread it out, and moves with the conduction-band bottom from r²SCAN to HSE06. It isn't known whether the defect can turn negative, since no starting structure put a second electron into the first one's distortion.", "At a charge of +1, it has 8 O at 2.44 to 3.26 Å and 3 Mg at 3.13 to 3.30 Å, where Ba had 8 O at 2.77 to 3.08 Å and 3 Mg at 3.23 to 3.30 Å. At a charge of 0 the defect has the localised electron. 52% of its orbital is on one Nd, with 25% in all on two Ba nearby. The Nd's 8 bonds to O, of 2.44 to 3.26 Å, change by between −0.31 and +0.23 Å.", "These energies put the crystal 72 meV per atom above its competing phases of other formulas, so it is taken as level with them, which narrows the chemical potentials' range or fixes them.", "At a charge of 0 the defect can capture a hole from the valence-band top, which frees 4.19 eV. Its luminescence isn't settled, since no structure was found in which the atoms are at rest and the carrier is still tightly trapped in the same way. The hole is taken from its band's edge, though by this method it first traps itself in this crystal, by 0.39 eV, which would lower the zero-phonon line by as much.", "The 4f electrons of Nd are held in the core, so any band edge, level or trapping that they would bring is left out. At a charge of −1 the extra electrons spread widely from each of the search's usual starting structures that settled in PBEsol, whose conduction band lies too low. So four distorted starting structures were relaxed again at a k-point where that band lies 0.92 eV higher. None gave a settled structure with those electrons localised in the gap. A DX centre isn't ruled out.", "O₂ is taken as no richer than at 1000 K and 1 bar, and all else is at 0 K. With the Fermi level less than 2.86 eV above the valence-band top its energy is below zero, so it would form until it had pushed the Fermi level back. No growth is in equilibrium with so unstable a crystal. Its own atoms' chemical potentials are on average 0.07 eV higher than those that are used, and one element's may be many times that, which would shift the formation energies, but not the levels.", "Only the nearest neighbours are listed, so longer bonds may be left out. HSE06 often makes so wide a gap too narrow, by a few tenths of an eV or, in the widest, by over 2 eV, so levels may lie further from one edge or both than is given, and one just inside the true gap may be missed. The edges' error also passes into the formation energies of charged states, and of those with a shallow or localised carrier.", "The remaining notes are on the crystal's structure and ground state.", "The crystal's relaxation began in space group Pnma with 16 atoms in the primitive cell, and ended within 0.03 Å of the higher symmetry of space group Cmcm.", "Another structure of this formula, one from the Materials Project in space group P3_121, lies 17 meV per atom below the crystal."]}, "run_times": {"this_property": ["Our DFT code, r²SCAN single point (8 atoms, 80 k-points): 7 s on 4 vCPUs (Intel Xeon).", "Our DFT code, HSE06 single point with band energies (8 atoms, 48 k-points, bands at 1 k-point): 15 s on 16 vCPUs (Intel Xeon).", "Our DFT code, r²SCAN single point with band energies (8 atoms, 162 k-points, bands at 4 k-points): 9 s on 4 vCPUs (Intel Xeon).", "Our DFT code, r²SCAN DFPT Γ-point phonons, permittivity and Born charges with their ground state (8 atoms, 80 k-points, further k-points of its own for the field's response): 12 s on 16 vCPUs (AMD EPYC).", "pydefect, finite-size charge corrections, 15 runs: 1 to 3 s each on 4 vCPUs, summing to 30 s.", "Our DFT code, r²SCAN single point, 2 runs (48 atoms, 1 k-point, charged cell): 10 to 13 s each on 16 vCPUs (Intel Xeon).", "Our DFT code, r²SCAN single point (48 atoms, 1 k-point): 19 s on 4 vCPUs (Intel Xeon).", "Our DFT code, r²SCAN single point with band energies (8 atoms, 162 k-points, bands at 16 k-points): 13 s on 4 vCPUs (Intel Xeon).", "Its runs, timed or not, include those on the perfect crystal, and any on an element, but not those behind its hull of competing phases."]}}